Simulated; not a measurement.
{"material": "amorphous Fe₆₀Co₂₄B₁₆", "nominal_atomic_percent": {"B": 16.0, "Co": 24.0, "Fe": 60.0}, "how_its_cells_were_made": "The learned potential PET-OMat-S 1.0 cooled 4 melts of about 100 atoms (starting temperature 2400 to 2800 K) at 67 to 76 K/ps, with its pressure corrected to DFT's, to 45% of their starting temperature, and then to 300 K in a few ps. VASP, in r²SCAN at one k-point, with collinear spin from a ferromagnetic start, then relaxed each glass's atoms and volume at 0 K. So fast a quench leaves more disorder than a real glass has, and the composition may really crystallise or unmix.", "cell": "Number 2 of 4. One cell's values scatter about the glass's.", "atoms_in_the_cell": {"B": 16, "Co": 24, "Fe": 60}, "structure": {"method": "A learned potential's quench, relaxed in r²SCAN by VASP.", "cubic_cell_side_angstrom": 10.222, "positions_angstrom": {"B": [[1.02, 3.44, 7.45], [4.64, 0.9, 0.52], [3.62, 3.14, 5.8], [10.1, 9.73, 3.79], [7.7, 7.57, 4.09], [4.25, 4.84, 9.65], [7.04, 4.95, 6.56], [3.41, 7.65, 2.92], [6.28, 6.77, 1.69], [9.06, 2.84, 5.1], [5.6, 4.65, 4.13], [7.47, 2.15, 5.18], [9.67, 6.49, 9.28], [3.17, 8.01, 9.93], [0.03, 8.88, 7.37], [1.6, 4.55, 4.18]], "Co": [[0.46, 6.42, 0.88], [4.55, 7.59, 1.15], [4.53, 1.89, 2.41], [4.81, 9.34, 9.88], [7.1, 8.64, 5.78], [5.34, 0.2, 4.08], [9.04, 8.02, 0.21], [0.13, 6.74, 7.2], [1.71, 2.99, 2.74], [1.18, 0.24, 5.31], [2.12, 7.96, 1.42], [7.41, 9.69, 9.78], [4.87, 2.42, 7.2], [7.13, 1.65, 3.27], [9.67, 3.56, 9.07], [9.69, 4.34, 6.45], [3.38, 9.15, 4.46], [2.36, 2.04, 6.81], [10.03, 1.81, 7.2], [2.0, 5.77, 2.65], [5.46, 2.66, 4.81], [4.58, 7.84, 6.23], [2.12, 4.53, 6.14], [3.72, 9.76, 2.1]], "Fe": [[3.54, 4.2, 1.39], [3.57, 3.95, 3.9], [5.85, 5.23, 0.55], [0.72, 6.24, 5.0], [7.49, 4.12, 4.81], [2.15, 9.98, 0.04], [8.97, 0.74, 5.35], [8.28, 5.35, 8.26], [2.76, 1.95, 0.82], [2.67, 5.98, 10.21], [6.03, 9.92, 1.75], [10.0, 9.94, 9.32], [3.87, 0.16, 6.41], [8.7, 3.19, 1.62], [4.72, 4.9, 6.16], [6.47, 6.73, 7.39], [6.23, 1.28, 8.68], [9.75, 1.55, 3.25], [5.95, 9.08, 7.87], [5.79, 4.42, 8.23], [1.83, 8.32, 6.23], [3.2, 1.51, 4.41], [8.6, 1.62, 9.46], [0.98, 5.19, 8.7], [8.48, 0.37, 1.44], [1.14, 7.92, 9.09], [3.36, 8.82, 8.1], [9.53, 8.49, 5.42], [4.84, 2.89, 10.01], [8.5, 7.93, 8.03], [6.37, 0.71, 6.13], [8.32, 0.01, 7.51], [0.89, 2.69, 5.0], [5.56, 8.1, 3.47], [7.35, 5.75, 3.05], [6.66, 1.77, 0.87], [4.66, 5.86, 2.76], [7.33, 3.62, 9.82], [7.71, 2.87, 7.18], [7.9, 9.65, 3.69], [6.69, 7.4, 9.86], [6.12, 6.42, 5.04], [9.73, 4.52, 3.55], [0.32, 1.58, 0.94], [4.61, 6.74, 8.83], [3.65, 1.08, 8.78], [0.19, 9.24, 1.64], [1.53, 0.05, 7.71], [9.54, 7.1, 3.03], [2.76, 6.41, 7.34], [3.25, 6.53, 4.73], [0.84, 4.08, 0.85], [1.7, 0.47, 2.86], [8.43, 5.62, 0.82], [8.5, 6.29, 5.58], [1.32, 2.08, 9.09], [1.4, 8.24, 3.71], [6.06, 3.66, 2.36], [3.15, 3.84, 8.3], [7.62, 8.15, 1.94]]}}, "density": {"method": "The volume that VASP's r²SCAN gave after the learned potential's quench.", "known_error": "Against 31 measured amorphous metals it was 3% high on average, and its root-mean-square error in a change was 9%.", "g_per_cm3": 7.68}}